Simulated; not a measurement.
{"material": "amorphous Sn₄₁Zn₃₄Ga₂₅ oxide", "family": "amorphous oxide semiconductors", "design": {"base": "Sn", "second": "Zn", "second_percent": 34, "third": "Ga", "third_percent": 25, "fourth": null, "fourth_percent": 0}, "nominal_atomic_percent": {"Ga": 9.86, "O": 60.55, "Sn": 16.17, "Zn": 13.41}, "method": "One cell of this glass, which learned potentials quenched from the melt and DFT then relaxed. One cell's values scatter about the glass's. Springs kept the hot anions from pairing. So fast a quench leaves more disorder than a real glass has, and the composition may really crystallise or unmix. VASP then calculated the cells in r²SCAN+rVV10 at one k-point, without spin. A cell counts as relaxed if no force is over 0.15 eV/Å. A learned potential proposes how the ions follow a strain or a field, and directions in which it slides are pinned. That can leave one cell's modulus a fifth too high. The moduli are Voigt's averages, an upper bound. Neighbours are counted within 1.32 times the cation's usual distance to its three nearest anions, and their means are over the cations. The mean bond length averages each kind of bond's median. The formation energy is from the elements' crystals and molecules, whose runs had their own cutoff and k-meshes, with no correction. The electrons' responses are plain r²SCAN's. ε∞ is from our DFT code, by perturbation theory on a 3×3×3 mesh, with the cells as VASP had relaxed them. The ions' part of κ is VASP's, with Born charges from a finite field at one k-point. The spectrum is VASP's, of independent electrons on a 3×3×3 mesh, with the empty bands raised by HSE06's shift. Tauc's line is fitted where α is 30,000 to 200,000 per cm, and no gap is given where it ends well below the cells' lowest transitions. The index is at 633 nm, from our DFT code's ε∞, with that spectrum's dispersion.", "check_against_measurements": {"summary": "Against measurements on dense films and bulk glasses of oxides and oxynitrides, this method's mean error, and its root-mean-square error in a change, were: density 1% low and 5% (45 cases); Young's modulus 18% low and 21% (29 cases); index 1% high and 3% (34 cases); dielectric constant κ 3% low and 37% (76 cases); Tauc gap 13% low and 23% (31 cases, and 1 with no value). Over amorphous materials of all sorts, they were 1% high and 2% for 50 bond lengths, and 1% high and 13% for 53 coordination numbers. No formation energy or thermal conductivity was compared. Those cases had ε∞ from VASP's finite field at one k-point, so the index and κ with our DFT code's ε∞ haven't been compared with measurements.", "properties": {"density": {"bar": "met", "least_change_taken_as_resolved": "12%"}, "Young's modulus": {"bar": "missed, with an error in a change of 21% (23% among films), against a bar of 11% and 64% for predicting no change", "least_change_taken_as_resolved": "26%"}, "refractive index": {"bar": "missed, with an error in a change of 4.1% among films, against a bar of 3.5% and 19% for predicting no change", "least_change_taken_as_resolved": "7%"}, "dielectric constant κ": {"bar": "missed, with an error in a change of 37% (45% among films), against a bar of 15% and 90% for predicting no change", "least_change_taken_as_resolved": "57%"}, "mean bond length": {"bar": "missed, with an error in a change of 2.7% among films, against a bar of 2% and 22% for predicting no change", "least_change_taken_as_resolved": "4%"}, "mean coordination number": {"bar": "missed, with an error in a change of 13% (15% among films), against a bar of 10% and 69% for predicting no change", "least_change_taken_as_resolved": "17%"}}}, "atoms_in_the_cell": {"Ga": 10, "O": 60, "Sn": 16, "Zn": 13}, "density_g_per_cm3": 6.121, "youngs_modulus_gpa": 106.36, "mean_coordination": 5.026, "mean_bond_length_angstrom": 2.002, "formation_energy_ev_per_atom": -1.766, "static_dielectric_constant": 17.774, "refractive_index": 2.109, "bulk_modulus_gpa": 94.986, "shear_modulus_gpa": 40.491, "electronic_dielectric_constant": 4.229, "hse06_gap_between_levels_at_gamma_ev": 2.489, "failures": [], "structure_from_the_learned_potential": {"cubic_cell_side_angstrom": 10.633, "positions_angstrom": {"Ga": [[4.299, 5.59, 2.822], [0.41, 9.415, 5.517], [5.855, 9.426, 3.665], [4.214, 0.24, 8.794], [1.957, 6.157, 6.992], [10.289, 3.905, 7.825], [8.057, 9.328, 5.766], [1.184, 0.792, 7.836], [5.679, 2.544, 8.103], [7.251, 4.201, 10.225]], "O": [[8.701, 9.04, 8.134], [2.562, 9.972, 2.193], [4.774, 7.024, 0.241], [10.216, 7.487, 9.741], [9.208, 3.188, 6.527], [0.493, 2.835, 4.17], [2.778, 1.939, 1.198], [9.596, 4.117, 9.519], [1.006, 10.365, 9.296], [5.578, 8.919, 1.904], [1.1, 8.163, 7.207], [0.217, 5.122, 1.371], [2.165, 8.083, 0.084], [6.799, 8.712, 10.131], [3.28, 7.1, 2.569], [10.588, 9.751, 0.983], [2.671, 6.472, 8.632], [3.821, 9.249, 7.906], [5.399, 4.372, 0.014], [10.133, 10.469, 4.028], [3.301, 4.259, 1.882], [8.213, 0.519, 5.989], [8.337, 2.57, 3.776], [7.676, 8.814, 3.992], [1.282, 5.579, 4.27], [3.968, 4.656, 4.421], [4.527, 10.287, 4.933], [6.563, 5.2, 5.468], [3.144, 1.914, 4.352], [8.665, 0.747, 9.56], [7.156, 3.525, 8.511], [0.193, 5.616, 7.289], [4.482, 4.25, 7.9], [5.713, 2.983, 2.946], [8.222, 6.374, 7.616], [2.988, 1.194, 7.566], [2.096, 9.123, 4.92], [6.036, 0.665, 8.481], [7.579, 6.011, 10.367], [6.408, 0.572, 3.643], [0.847, 2.558, 8.345], [5.296, 7.833, 4.52], [8.556, 7.665, 1.671], [0.403, 1.997, 0.681], [8.018, 3.171, 0.921], [8.584, 5.597, 3.946], [6.118, 5.955, 2.569], [0.216, 7.777, 2.874], [3.583, 10.268, 10.434], [5.731, 2.551, 6.247], [5.401, 6.675, 8.034], [5.912, 1.319, 0.836], [2.209, 4.187, 6.585], [3.326, 6.831, 5.927], [6.489, 8.847, 6.711], [2.516, 4.253, 9.923], [8.164, 0.052, 1.585], [0.3, 0.485, 6.318], [9.597, 8.265, 5.75], [4.276, 2.205, 9.454]], "Sn": [[2.19, 3.727, 4.619], [4.432, 8.578, 6.168], [5.116, 1.718, 4.636], [10.29, 5.882, 3.169], [6.681, 7.298, 1.056], [1.563, 3.63, 0.933], [2.808, 3.136, 8.252], [9.661, 1.73, 5.069], [6.994, 7.783, 8.386], [7.339, 1.74, 2.235], [9.271, 9.33, 2.585], [4.289, 5.701, 9.438], [3.708, 8.57, 1.184], [1.684, 0.269, 0.596], [4.568, 2.769, 0.926], [9.939, 7.417, 7.676]], "Zn": [[9.714, 9.693, 9.795], [7.691, 4.552, 6.87], [4.761, 5.28, 6.158], [7.942, 0.641, 7.831], [7.16, 4.207, 3.855], [7.0, 6.805, 4.32], [2.693, 0.045, 3.968], [6.946, 0.007, 10.438], [0.532, 7.803, 0.886], [2.245, 8.437, 8.835], [2.245, 7.373, 4.127], [9.396, 2.321, 10.376], [9.575, 5.818, 10.411]]}}, "structure_relaxed_by_dft": {"cubic_cell_side_angstrom": 10.613, "positions_angstrom": {"Ga": [[4.303, 5.586, 2.838], [0.428, 9.396, 5.529], [5.856, 9.42, 3.645], [4.206, 0.229, 8.78], [1.949, 6.139, 6.965], [10.267, 3.903, 7.813], [8.037, 9.308, 5.793], [1.165, 0.782, 7.841], [5.658, 2.535, 8.094], [7.266, 4.192, 10.186]], "O": [[8.653, 9.037, 8.052], [2.56, 9.932, 2.202], [4.778, 7.0, 0.244], [10.168, 7.522, 9.711], [9.211, 3.188, 6.489], [0.5, 2.82, 4.126], [2.783, 1.922, 1.213], [9.557, 4.125, 9.507], [1.008, 10.332, 9.304], [5.587, 8.907, 1.88], [1.084, 8.18, 7.195], [0.209, 5.136, 1.372], [2.168, 8.019, 0.088], [6.813, 8.686, 10.105], [3.283, 7.094, 2.562], [10.578, 9.73, 1.004], [2.656, 6.451, 8.613], [3.812, 9.218, 7.892], [5.401, 4.346, 0.006], [10.147, 10.458, 4.02], [3.289, 4.26, 1.888], [8.19, 0.532, 5.957], [8.323, 2.585, 3.758], [7.671, 8.801, 3.992], [1.27, 5.57, 4.272], [3.969, 4.644, 4.431], [4.523, 10.305, 4.918], [6.539, 5.2, 5.449], [3.144, 1.928, 4.333], [8.669, 0.734, 9.535], [7.161, 3.49, 8.482], [0.181, 5.617, 7.277], [4.463, 4.219, 7.883], [5.689, 2.986, 2.919], [8.192, 6.356, 7.589], [2.971, 1.183, 7.54], [2.138, 9.117, 4.941], [6.032, 0.648, 8.462], [7.574, 6.007, 10.345], [6.4, 0.59, 3.62], [0.83, 2.548, 8.371], [5.257, 7.83, 4.482], [8.57, 7.627, 1.685], [0.403, 1.998, 0.703], [8.022, 3.163, 0.92], [8.561, 5.594, 3.971], [6.13, 5.932, 2.571], [0.24, 7.768, 2.908], [3.575, 10.228, 10.426], [5.744, 2.539, 6.237], [5.39, 6.605, 8.036], [5.915, 1.313, 0.823], [2.169, 4.157, 6.576], [3.314, 6.82, 5.907], [6.431, 8.801, 6.677], [2.504, 4.237, 9.917], [8.155, 0.037, 1.588], [0.284, 0.495, 6.313], [9.586, 8.229, 5.71], [4.248, 2.179, 9.448]], "Sn": [[2.186, 3.728, 4.603], [4.356, 8.597, 6.107], [5.116, 1.739, 4.617], [10.254, 5.879, 3.178], [6.687, 7.279, 1.059], [1.558, 3.629, 0.96], [2.791, 3.122, 8.239], [9.643, 1.731, 5.039], [6.95, 7.757, 8.354], [7.341, 1.738, 2.219], [9.269, 9.312, 2.597], [4.261, 5.669, 9.438], [3.712, 8.546, 1.171], [1.68, 0.265, 0.62], [4.567, 2.759, 0.934], [9.902, 7.41, 7.642]], "Zn": [[9.69, 9.649, 9.782], [7.676, 4.518, 6.827], [4.759, 5.304, 6.174], [7.933, 0.665, 7.805], [7.127, 4.232, 3.807], [6.987, 6.817, 4.351], [2.683, 0.07, 3.954], [6.939, 0.001, 10.407], [0.536, 7.78, 0.902], [2.234, 8.422, 8.828], [2.208, 7.379, 4.086], [9.395, 2.307, 10.346], [9.569, 5.831, 10.405]]}}, "run_times": ["melt and quench on the learned potential PET-MAD-S 1.6, 6 runs (99 to 104 atoms): 9,112 to 15,511 s each on 4 vCPUs (AMD EPYC).", "r²SCAN response to a field in our DFT code, 4 runs (99 to 104 atoms): 26 to 29 s each on one H100."]}